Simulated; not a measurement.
{"formula": "CsUTiSe5", "space_group": "Pmma", "property": "orbital make-up of the electronic states", "method": {"name": "r²SCAN+rVV10, with Löwdin's projections of the states", "program": "our DFT code", "known_error": "In our tests on 61 crystals, our DFT code and VASP agreed within 0.05 eV on a centre and 1 point on a share nine times in ten, but another choice of orbitals often changes a share by 10 to 60% of itself, and typically moves a centre by 0.1 eV, or by 0.3 for an early metal's d and 0.7 for a metal's p."}, "notes": ["Our DFT code projects the states on free atoms' orbitals, made orthogonal by Löwdin's method, and our own script averages over energy, so counts and shares are approximate.", "A shell's centre is the mean energy of the middle 80% of its filled states, over all its element's atoms, and its marks are the means around their 10% and 90% points. Its count includes its share of the bonds, so a formally empty shell has one too.", "Energies are from the Fermi level, and states are counted down to −12 eV, or −17 for Cs 5p, U 6d, Ti 3d and Se 4p. A shell may have gaps between its marks, so its centre is a mean and needn't be a level. Weight in a distant band can pull a mark far out, and the centre too.", "In reality the 5f states of U are much changed by spin–orbit coupling and by correlation, which are left out, so their figures are only a rough guide.", "Densities of states are of both spins, and are converged to about 5%, except beside narrow peaks and in dips. Those at the Fermi level are averaged over about 0.1 eV, so beside a steep edge they take in its tail.", "The empty d shell of Cs isn't projected on, though those of Ca, Sr and Ba are. So the other atoms' figures take in part of that weight, and can read up to about a fifth higher than they would beside one of those three.", "The rest of the states lies in shells that aren't named, such as most elements' outer s, or in no orbital, as between the atoms. Most metals' empty p shells aren't projected on, so their neighbours' counts and shares take in part of that weight.", "The d shell of U is wide enough to take in part of the neighbours' states, so its weight in the filled states and at the Fermi level can be too high.", "These states are calculated without spin–orbit coupling, which would split Cs 5p and Se 4p.", "The remaining notes are on the crystal's structure and ground state.", "A partly filled 5f shell has several states in r²SCAN, and a calculation can end in one that is up to 0.1 eV per atom above the lowest, with another gap and another ranking of the magnetic orders.", "The ground state's moments on uranium are the spins alone, without the orbital moments that spin–orbit coupling brings. The real moments on uranium, and their order, may be quite different, or they may vanish.", "r²SCAN puts the filled 5f levels of uranium too high and the empty ones too low, which can close a gap, and then makes its magnetic order unreliable.", "r²SCAN+rVV10 can give a metal moments that are too large, or that the real one lacks, and can choose the wrong order."], "caution": "The crystal's structure or ground state is in some doubt; see the notes after the results.", "values": {"filled_shells": {"Cs 5p": {"electrons_per_atom": 6.0, "centre_eV": -8.29, "lower_mark_eV": -8.4, "upper_mark_eV": -8.0}, "U 6d": {"electrons_per_atom": 2.5, "centre_eV": null, "lower_mark_eV": null, "upper_mark_eV": -1.7}, "U 5f": {"electrons_per_atom": 2.9, "centre_eV": -0.79, "lower_mark_eV": -2.5, "upper_mark_eV": -0.1}, "Ti 3d": {"electrons_per_atom": 2.7, "centre_eV": -2.75, "lower_mark_eV": null, "upper_mark_eV": -0.6}, "Se 4p": {"electrons_per_atom": 4.4, "centre_eV": -2.71, "lower_mark_eV": -4.5, "upper_mark_eV": -1.0}}, "states_at_the_fermi_level_per_eV_per_atom": 0.36, "mean_states_per_eV_per_atom_in_ranges_from_the_fermi_level": {"−1.5 to 0 eV": 0.61, "−0.3 to 0 eV": 0.58, "0 to 0.3 eV": 0.29, "0 to 1.5 eV": 0.68}, "shares_at_the_fermi_level_percent": {"U 5f": 57, "Se 4p": 24, "Ti 3d": 13, "U 6d": 3, "the rest": 3}, "states_at_the_fermi_level_per_eV_per_atom_of_its_element": {"U 6d": 0.1, "U 5f": 1.63, "Ti 3d": 0.37, "Se 4p": 0.14}}, "structure": {"cell": {"a": 5.726, "b": 7.821, "c": 9.791}, "sites": [["Cs", "2e", 0.25, 0, 0.2143], ["U", "2f", 0.25, 0.5, 0.6635], ["Ti", "2b", 0, 0.5, 0], ["Se", "2f", 0.25, 0.5, 0.2168], ["Se", "4h", 0, 0.254, 0.5], ["Se", "4k", 0.25, 0.2659, 0.889]], "relaxed_in": "r²SCAN+rVV10", "starting_structure": "a calculated one, made by putting other elements into a structure from the Materials Project or the Crystallography Open Database and relaxing it with the learned potential PET-OMat"}, "ground_state": {"method": "r²SCAN+rVV10", "program": "our DFT code", "energy_above_hull_meV_per_atom": 1, "magnetic_order": "ferromagnetic", "kind_of_order_is_decided_in_this_method": false}, "notes_on_the_results": {"notes": ["Part of U 6d lies far down, among the s bands, which pull its lower mark down to −12.9 eV, and can pull its centre too, which comes out at −4.62 eV, so neither is given as a value.", "Part of Ti 3d lies far down, among the s bands, which pull its lower mark down to −6.7 eV, so that isn't given as a value.", "Within 1.5 eV of the Fermi level the density of states, per eV and atom and averaged over about 0.1 eV, is highest (1.62) at +1.30 eV. Within 1.5 eV of the Fermi level it is lowest (0.20) at +0.60 eV.", "The remaining notes are on the crystal's structure and ground state.", "The magnetic order is undecided, since the lowest states are too close to rank with confidence."]}, "run_times": {"this_property": ["Our DFT code, r²SCAN+rVV10 single point with density of states, 2 runs (16 atoms, 756-point k-mesh for the density of states, spin-polarised): 4.4 min (120 k-points) and 5.7 min (420 k-points) on 16 vCPUs (Intel Xeon)."]}}